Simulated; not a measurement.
{"formula": "NiPd6Pt2", "space_group": "C2/m", "property": "magnetic ground state among collinear orders", "method": {"name": "r²SCAN", "program": "dft", "known_error": "On metals of V to Ni other than oxides and halides in our tests, it told rightly whether a magnet has a net moment or is an antiferromagnet in 82 of 96, made strong magnets' net moments 14% too large on average, and gave moments to 13 of 22 that have no magnetic order. Its competing phases and elements may have used any of our builds. Put on one zero, their energies agreed within 0.13 meV per atom in nine of ten, but about one magnetic run in fifty ended in another state."}, "notes": ["The moments are spins alone, and a site's is that within a sphere whose radius is about 0.4 of its atom's shortest bond.", "A label such as Pd1 counts that element's sites, in the structure's order.", "The values with spin–orbit coupling rest on a further run, with no atom moved and the spins started along c. All the others leave it out.", "Moments that are too large can reverse the polarisation's sign, as they do in iron.", "In our tests r²SCAN made most magnetic metals' net moments too large, a few by over half. A weak moment can be several times too large, and even a large one may not be real."], "caution": "Some of these results are doubtful; see the notes after them.", "values": {"magnetic_order": "ferromagnetic", "kind_of_order_is_decided_in_this_method": true, "net_moment_μB_per_formula_unit": 3.57, "magnetisation_T": 0.32, "site_moments_μB": {"Ni": 1.26, "Pd1": 0.3, "Pd2": 0.29, "Pd3": 0.3, "Pt": 0.35}, "spin_polarisation_at_fermi_level_percent": -26, "with_spin_orbit": {"sizes_of_spin_moments_μB": {"Ni": 1.24, "Pd": 0.25, "Pt": 0.3}, "net_spin_moment_μB_per_formula_unit": 3.21}, "without_it_on_the_same_k_points": {"sizes_of_spin_moments_μB": {"Ni": 1.26, "Pd": 0.29, "Pt": 0.35}, "net_spin_moment_μB_per_formula_unit": 3.55}, "list_of_orders": [{"order": "parallel spins", "energy_meV_per_magnetic_atom": 0}, {"order": "spins opposed in none of the Ni–Ni pairs at 3.90 Å, 1/3 at 6.13 Å and none at 7.26 Å", "energy_meV_per_magnetic_atom": 28}, {"order": "spins opposed in none of the Ni–Ni pairs at 3.90 Å, 2/3 at 6.13 Å and none at 7.26 Å", "energy_meV_per_magnetic_atom": 46}, {"order": "spins opposed in none of the Ni–Ni pairs at 3.90 Å, 1/3 at 6.13 Å and all at 7.26 Å", "energy_meV_per_magnetic_atom": 46}, {"order": "spins opposed in all of the Ni–Ni pairs at 3.90 Å, 2/3 at 6.13 Å and none at 7.26 Å", "energy_meV_per_magnetic_atom": 61}]}, "structure": {"cell": {"a": 11.621, "b": 3.897, "c": 6.131, "beta": 108.1}, "sites": [["Ni", "2a", 0, 0, 0], ["Pd", "4i", 0.1097, 0, 0.6768], ["Pd", "4i", 0.2206, 0, 0.3317], ["Pd", "4i", 0.3375, 0, 0.9977], ["Pt", "4i", 0.446, 0, 0.6702]], "relaxed_in": "r²SCAN", "starting_structure": "a calculated one from the Alexandria database"}, "ground_state": {"method": "r²SCAN", "program": "dft", "energy_above_hull_meV_per_atom": 24}, "notes_on_the_results": {"notes": ["By their coarse meshes of k-points, the list's energies can be several meV off.", "The polarisation is averaged over about 0.1 eV, and is negative since it favours the minority spin.", "This is the lowest state found from nine collinear starts. The list's distances and energies, per Ni, are from rougher runs with fewer k-points, on the structure relaxed from parallel spins. With the two compared states relaxed and with the full k-points, the best other state of short period (spins opposed in none of the pairs at 3.90 Å, 2/3 at 6.13 Å and none at 7.26 Å) lies 43 meV per Ni higher. An order that turns over less often, as with two layers up and two down, or unevenly, as with one spin in four, lies closer to parallel spins, at +28 meV per Ni with the full k-points, but isn't counted as the best other state. The list leaves out further states, from +53 up."]}}